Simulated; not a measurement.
{"formula": "Bi3Ga5O12", "space_group": "Ia-3d", "property": "point defect", "of": {"defect": "Si on Ga's site", "site": ["Ga", "24d", 0.375, 0, 0.25]}, "method": {"name": "HSE06 supercell at one k-point, with the atoms held where r²SCAN left them after a search in PBEsol, and corrected for its size", "program": "VASP 6.6.1, with our DFT code for the band gap and the permittivities, and pydefect 0.10.1 for the correction"}, "notes": ["Charges from +1 to −1 were calculated, in a supercell of 80 atoms whose images lie 10.9 Å apart. There, at one mean-value k-point, away from Γ, VASP relaxed twelve defect structures with PBEsol, and then, with r²SCAN, the best at each charge that the defect held. A relaxation stops, often at its first step in the second functional, once it is predicted to gain under 4 meV more in the first or 8 meV in the second, and that gain is counted. One that runs out of steps may have up to 50 meV left. The size correction (after Kumagai and Oba) uses a static permittivity of 54. Of two sites it is on the one that is lowest at a charge of +1, by 0.83 eV in PBEsol. Its other charges were started only there, and on another site its levels may differ.", "Only the nearest neighbours are listed, so longer bonds may be left out.", "In such a compound of Bi, HSE06's gap may be too wide as well as too narrow, and the levels' depths err with it.", "The remaining notes are on the crystal's structure and ground state.", "With spin–orbit coupling a gap in r²SCAN is usually too narrow, so it needn't be nearer the real one than the gap without."], "caution": "The crystal's structure or ground state is in some doubt; see the notes after the results.", "structure": {"cell": {"a": 12.534}, "sites": [["Bi", "24c", 0.125, 0, 0.25], ["Ga", "16a", 0, 0, 0], ["Ga", "24d", 0.375, 0, 0.25], ["O", "96h", 0.0311, 0.0514, 0.6478]], "relaxed_in": "r²SCAN", "starting_structure": "a calculated one from the Alexandria database"}, "values": {"host_band_gap_eV": 4.41, "stable_charges": [1, 0], "further_charges_may_be_stable": true, "transition_levels": [{"charges": "+1/0", "above_valence_band_eV": 4.1, "below_conduction_band_eV": 0.31}]}, "ground_state": {"method": "r²SCAN", "program": "our DFT code", "energy_above_hull_meV_per_atom": 25, "magnetic_order": "none"}, "notes_on_the_results": {"notes": ["VASP then ran HSE06 on two of the defect's structures and on the perfect cell, with the atoms held. Those are the states that were stable in r²SCAN or might become so, and the hybrid hasn't tested any other charge. The valence-band top is the perfect cell's highest level, moved by r²SCAN's step from its k-point to the true top, and the gap of 4.4 eV is HSE06's by our DFT code. These values leave out spin–orbit coupling, which narrows the ground state's gap by 0.59 eV.", "As the Fermi level rises through the gap, the defect's charge goes from +1 to 0. (+1/0) lies 4.10 eV above the valence-band top and 0.31 eV below the conduction-band bottom. No negative state was found to be stable in the gap (but no starting structure put a second electron into the first one's distortion).", "Counting from the valence-band top, the study from r²SCAN's energies, in the same gap, has (+1/0) at 3.89 eV. That study's energy at a charge of 0 isn't plain r²SCAN's, whose self-interaction tends to spread a carrier. The trapped electron's energy is taken from its orbital, as calculated in the same structure without that carrier. Not all of that study's levels are settled.", "At a charge of +1, it has 4 O at 1.65 Å, where Ga had 4 O at 1.86 Å. At a charge of 0, with one unpaired electron and 60% of the atoms' spin on two Bi, it has 4 O at 1.64 Å, where Ga had 4 O at 1.86 Å.", "With self-interaction taken out, the study in r²SCAN traps an electron 0.52 eV from the conduction-band bottom, at a charge of 0. Methods can differ by half an eV or more on such a carrier, even on one structure.", "The remaining notes are on the crystal's structure and ground state.", "The ground state's band edges weren't searched for again with spin–orbit coupling, so its gap with that may be too wide.", "Without spin–orbit coupling, a wide gap in r²SCAN of an oxide of Bi is typically within about 10% of the measured edge of absorption."], "on_the_method": {"known_error": "Twenty donors' levels were 0.13 eV from measured ones on average, but the eight deeper than 0.1 eV were 0.3 off and the worst 1.2."}}, "run_times": {"this_property": ["Our DFT code, r²SCAN single point (80 atoms, 3×3×3 k-mesh): 11 s on 16 vCPUs (AMD EPYC).", "Our DFT code, HSE06 single point with band energies (80 atoms, 2×2×2 k-mesh, bands at 2 k-points): 6.7 min on 32 vCPUs (Intel Xeon).", "Our DFT code, r²SCAN single point with band energies (80 atoms, 3×3×3 k-mesh, bands at 4 k-points): 14 s on 16 vCPUs (AMD EPYC).", "Our DFT code, r²SCAN DFPT Γ-point phonons, permittivity and Born charges with their ground state (80 atoms, 3×3×3 k-mesh, further k-points of its own for the field's response): 8.0 min on 16 vCPUs (AMD EPYC).", "pydefect, finite-size charge corrections, 19 runs: 2 to 3 s each on 4 vCPUs (AMD EPYC), summing to 46 s.", "Its runs, timed or not, include those on the perfect crystal, and the semilocal search for the defect's structures."]}}